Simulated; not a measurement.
{"material": "amorphous Ni₆₈Ti₁₂Ta₁₁N₉", "nominal_atomic_percent": {"N": 9.0, "Ni": 68.0, "Ta": 11.0, "Ti": 12.0}, "how_its_cells_were_made": "The learned potential PET-MAD-S 1.6 cooled 6 melts of about 100 atoms (starting temperature 3100 to 3700 K) at 68 to 230 K/ps, with its pressure corrected to DFT's, to 45% of their starting temperature, and then to 300 K in a few ps. VASP, in r²SCAN at one k-point, without spin, then relaxed each glass's atoms and volume at 0 K. Springs keep nitrogen atoms from pairing while a cell is hot, so a real melt might lose that nitrogen as gas. So fast a quench leaves more disorder than a real glass has, and the composition may really crystallise or unmix.", "cell": "Number 3 of 6. One cell's values scatter about the glass's.", "atoms_in_the_cell": {"N": 9, "Ni": 68, "Ta": 11, "Ti": 12}, "structure": {"method": "A learned potential's quench, relaxed in r²SCAN by VASP.", "cubic_cell_side_angstrom": 10.519, "positions_angstrom": {"N": [[6.92, 7.18, 7.14], [9.48, 8.35, 4.57], [8.88, 9.46, 1.52], [8.54, 2.8, 1.66], [6.43, 1.57, 0.73], [1.47, 9.45, 3.68], [0.98, 10.38, 6.35], [2.85, 6.92, 4.31], [4.55, 8.87, 6.21]], "Ni": [[3.17, 2.77, 0.2], [5.9, 10.24, 0.74], [5.24, 2.01, 9.85], [1.26, 8.56, 6.8], [4.05, 3.45, 8.49], [0.0, 1.54, 2.29], [7.67, 8.78, 4.15], [7.44, 0.85, 7.43], [5.82, 1.8, 4.5], [7.36, 8.32, 1.73], [9.2, 2.58, 8.11], [1.59, 2.9, 8.88], [4.07, 5.76, 8.21], [7.39, 3.1, 3.21], [9.98, 0.02, 0.41], [1.1, 9.35, 9.61], [7.53, 8.98, 7.63], [10.37, 5.58, 0.11], [6.01, 7.68, 5.49], [5.52, 10.36, 8.63], [8.85, 4.75, 7.08], [3.55, 3.04, 4.27], [5.19, 1.88, 6.95], [8.2, 4.83, 4.73], [2.41, 1.74, 2.3], [0.07, 4.6, 8.61], [9.89, 8.15, 8.33], [1.38, 1.25, 0.1], [2.25, 5.14, 4.45], [0.29, 6.28, 6.84], [3.96, 6.88, 10.16], [2.11, 4.73, 7.54], [6.14, 10.37, 3.28], [9.59, 2.68, 4.3], [8.07, 6.09, 0.92], [9.75, 1.37, 6.23], [5.8, 4.07, 4.8], [1.89, 7.53, 0.65], [2.98, 4.12, 2.23], [5.77, 6.55, 1.23], [2.72, 2.32, 6.67], [7.6, 1.26, 9.77], [4.06, 8.65, 1.23], [6.11, 5.57, 9.51], [3.44, 9.12, 9.42], [4.47, 4.63, 0.36], [4.54, 6.04, 4.58], [0.93, 6.01, 2.32], [1.04, 3.59, 1.05], [2.23, 5.1, 10.14], [1.15, 3.33, 3.53], [8.4, 4.56, 9.46], [10.01, 9.74, 3.21], [10.44, 5.24, 4.56], [2.77, 6.7, 6.35], [8.12, 0.72, 4.49], [3.95, 4.36, 6.21], [9.28, 0.02, 8.59], [6.71, 3.26, 8.36], [5.93, 8.21, 10.06], [9.15, 6.9, 3.15], [8.06, 9.2, 10.07], [3.58, 0.4, 0.51], [3.87, 10.42, 2.83], [3.27, 1.11, 8.79], [5.29, 4.49, 2.58], [3.8, 0.86, 5.02], [5.39, 8.17, 3.15]], "Ta": [[7.98, 0.74, 1.91], [9.48, 4.48, 2.33], [6.17, 5.22, 6.95], [3.47, 6.46, 2.29], [8.58, 7.0, 5.89], [7.64, 2.75, 5.95], [1.37, 0.79, 4.56], [9.74, 2.52, 10.44], [6.86, 3.67, 0.63], [4.89, 2.02, 2.1], [9.94, 7.85, 0.82]], "Ti": [[3.18, 10.11, 7.0], [6.03, 10.22, 5.82], [1.7, 9.77, 1.74], [9.51, 9.64, 6.12], [0.82, 0.81, 8.1], [0.86, 7.62, 4.41], [6.8, 6.19, 3.41], [8.02, 6.9, 8.95], [1.72, 7.04, 8.75], [5.07, 7.92, 7.87], [3.49, 8.76, 4.53], [0.58, 3.55, 6.18]]}}, "density": {"method": "The volume that VASP's r²SCAN gave after the learned potential's quench.", "known_error": "Against 31 measured amorphous metals it was 3% high on average, and its root-mean-square error in a change was 9%.", "g_per_cm3": 9.53}, "resistivity": {"method": "Calculated by the Kubo–Greenwood formula, in r²SCAN without spin, by our plane-wave PAW DFT code, at 500 eV on a shifted 3×3×3 mesh. The formula's delta function is broadened to a half-width of 0.1 eV at 1/e of its height. The conductivity is averaged over the axes. The structure is VASP's relaxed one, with no thermal motion, so the temperature enters only by the Fermi function. Spin–orbit coupling, localisation beyond the cell, and a real sample's impurities, voids and surfaces are left out.", "known_error": "It narrowly missed our bar on 93 measured amorphous metals with under 40% of Mn, Fe and Co. It was about 10% low on average, and the root-mean-square error of the logarithm was 26% (32% among films), against 53% for one constant. By a split made afterwards, the 71 that are based on transition metals give 21% against 28%, with 83% of clearly different pairs in the right order, where our bar is 85%. All ten that measure over 300 µΩ cm came out at 0.4 to 0.7 of that. Only one of the 93 held nitrogen, and none was a boride or phosphide of an early transition metal.", "at_300_k_microohm_cm": 165.0, "at_other_broadenings_microohm_cm": {"0.05 eV": 164.0, "0.2 eV": 165.0, "0.4 eV": 158.0}, "notes_on_the_results": {"cautions": ["Among the checked alloys that were calculated at 100 to 200 µΩ cm, one constant did as well as this method (22%), so a small difference from another such alloy may not be real."]}}, "density_of_states": {"method": "Our sums over the same levels, in r²SCAN without spin, by our plane-wave PAW DFT code, each broadened by exp(−x²/s²) with s = 0.15 eV, and counting both spins.", "known_error": "It wasn't checked against measurements. A measured Sommerfeld coefficient is larger than the bare one, by the electrons' coupling to vibrations and spins.", "at_the_fermi_level_per_ev_and_atom": 0.74}, "run_times": ["r²SCAN ground state and Kubo–Greenwood sums in our DFT code (100 atoms): 218 s on 16 vCPUs (AMD EPYC)."]}